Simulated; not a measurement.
{"formula": "Mg2CrIr5B2", "space_group": "P4/mbm", "property": "Mössbauer parameters", "of": {"nucleus": "193Ir"}, "method": {"name": "r²SCAN", "program": "dft", "known_error": "These runs use the DFT code's usual PAW data, as the ground state did."}, "notes": ["The hyperfine field rests on the calculated magnetic order, leaves out its orbital and dipolar parts, which can be as large, and isn't given as a value. It has hardly been tested at this nucleus, and may be several times off.", "Spin–orbit coupling is left out, which can move the gradients at and beside Ir. In our tests it moved some heavy elements' by next to nothing, and Bi's in Bi₂Se₃ by over half.", "The gradients are those of the magnetic state, whose order, uneven filling of the orbitals or slight distortion can give a site a gradient or an asymmetry that the structure's symmetry forbids.", "Where the asymmetry is near 1, the signs and Vzz's axis say little.", "The remaining notes are on the crystal's structure and ground state.", "r²SCAN can give a metal moments that are too large, or that the real one lacks, and can choose the wrong order."], "caution": "Some of these results are doubtful; see the notes after them.", "values": {"sites": {"Ir1": {"isomer_shift_mm_per_s": -0.11, "quadrupole_splitting_mm_per_s": -1.88, "Vzz_1e21_V_per_m2": -12.1, "asymmetry": 0.11, "Vzz_axis": "at right angles to c", "contact_hyperfine_field_T": null}, "Ir2": {"isomer_shift_mm_per_s": 0.0, "quadrupole_splitting_mm_per_s": -1.35, "Vzz_1e21_V_per_m2": -7.72, "asymmetry": 0.93, "Vzz_axis": "at right angles to c", "contact_hyperfine_field_T": null}}, "mean_isomer_shift_mm_per_s": -0.02}, "structure": {"cell": {"a": 9.431, "c": 2.91}, "sites": [["Mg", "4g", 0.1771, 0.6771, 0], ["Cr", "2a", 0, 0, 0], ["Ir", "2c", 0, 0.5, 0.5], ["Ir", "8j", 0.0711, 0.2155, 0.5], ["B", "4g", 0.3755, 0.8755, 0]], "relaxed_in": "r²SCAN", "starting_structure": "a calculated one from the Materials Project"}, "ground_state": {"method": "r²SCAN", "program": "dft", "energy_above_hull_meV_per_atom": 0, "magnetic_order": "antiferromagnetic"}, "notes_on_the_results": {"notes": ["The parameters are for atoms at rest. Velocities are for the γ ray of 73 keV. The splitting has the sign of eQVzz, for the ground level's tabulated quadrupole moment Q of +751 mb (Stone, IAEA, INDC(NDS)-0833, 2021). A site's number counts its element's sites in the structure's order.", "At Ir1, a coarser mesh of k-points changes the quadrupole splitting by 0.17 mm/s.", "At Ir1 the calculation gives a contact hyperfine field of zero.", "At Ir2, a coarser mesh of k-points changes the quadrupole splitting by 0.11 mm/s.", "At Ir2 the calculation gives a contact hyperfine field of zero.", "By Löwdin's projections in the DFT code, Ir1's d orbitals hold 8.04 electrons, and dxy + dx²−y² − (dxz + dyz)/2 − dz² is +0.33, with z along the axis of Vzz; Ir2's d orbitals hold 8.09 electrons, and dxy + dx²−y² − (dxz + dyz)/2 − dz² is +0.24, with z along the axis of Vzz. These counts move charge from anions to cations, so they compare only between sites with like neighbours, and to about 0.03 electron. A positive imbalance makes Vzz more positive, but uneven p orbitals, which aren't counted, often outweigh it.", "The isomer shift is against Ir metal, from the density at the nucleus by a straight line that is fitted to the measured shifts of 7 sites. So few sites make the known error itself unsure, and five of them are complex ions, which we calculated in salts of our own choice."]}, "run_times": {"this_property": ["r²SCAN single point with electric field gradients (40 atoms, 192 k-points, spin-polarised): 1.8 min on 16 vCPUs (Intel Xeon).", "r²SCAN single point with electric field gradients on a coarser k-mesh as a check (40 atoms, 90 k-points, spin-polarised): 97 s on 16 vCPUs (Intel Xeon).", "r²SCAN single point (40 atoms, 180 k-points, spin-polarised): 2.1 min on 16 vCPUs (AMD EPYC).", "Together these used 89 vCPU-minutes."]}}